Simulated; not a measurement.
{"formula": "CdZn4Se5", "space_group": "R3m", "property": "point defect", "of": {"defect": "Li on Zn's site", "site": ["Zn", "3a", 0, 0, 0.4018]}, "method": {"name": "HSE06 supercell at one k-point, with the atoms held where r²SCAN left them after a search in PBEsol, and corrected for its size", "program": "VASP 6.6.1, with our DFT code for the band gap and the permittivities, and pydefect 0.10.1 for the correction"}, "notes": ["Only the nearest neighbours are listed, so longer bonds may be left out.", "A shallow level's depth isn't the hybrid's own, since the model takes its mass and permittivity from the study in r²SCAN.", "The remaining notes are on the crystal's structure and ground state.", "The gap in r²SCAN is typically 20 to 30% too narrow, by our tests."], "caution": "Some of these results are doubtful; see the notes after them.", "structure": {"cell": {"a": 4.061, "c": 50.14}, "sites": [["Cd", "3a", 0, 0, 0], ["Zn", "3a", 0, 0, 0.1979], ["Zn", "3a", 0, 0, 0.4018], ["Zn", "3a", 0, 0, 0.5958], ["Zn", "3a", 0, 0, 0.7998], ["Se", "3a", 0, 0, 0.0526], ["Se", "3a", 0, 0, 0.2468], ["Se", "3a", 0, 0, 0.4507], ["Se", "3a", 0, 0, 0.6445], ["Se", "3a", 0, 0, 0.8487]], "relaxed_in": "r²SCAN", "starting_structure": "a calculated one from the Alexandria database"}, "values": {"host_band_gap_eV": 1.91, "stable_charges": [0, -1], "transition_levels": [{"charges": "0/-1", "above_valence_band_eV": 0.12, "below_conduction_band_eV": 1.79, "kind": "shallow acceptor"}]}, "ground_state": {"method": "r²SCAN", "program": "our DFT code", "energy_above_hull_meV_per_atom": 17, "magnetic_order": "none"}, "notes_on_the_results": {"notes": ["Charges from +1 to −1 were calculated, in a supercell of 70 atoms whose images lie 10.7 Å apart. There, at one mean-value k-point, away from Γ, VASP relaxed eleven defect structures with PBEsol, and then, with r²SCAN, the best at each charge that the defect held. A relaxation stops, often at its first step in the second functional, once it is predicted to gain under 4 meV more in the first or 8 meV in the second, and that gain is counted. One that runs out of steps may have up to 50 meV left. The size correction (after Kumagai and Oba) uses a static permittivity of 9.6 to 9.8 by axis. Of three sites it is on the one that is lowest at a charge of −1, by 0.04 and 0.06 eV in PBEsol. Its other charges were started only there, and on another site its levels may differ. Of the four sites that Zn has, only three were calculated.", "VASP then ran HSE06 on two of the defect's structures and on the perfect cell, with the atoms held. Those are the states that were stable in r²SCAN or might become so, and the hybrid hasn't tested any other charge. The valence-band top is the perfect cell's highest level, moved by r²SCAN's step from its k-point to the true top, and the gap of 1.9 eV is HSE06's by our DFT code.", "As the Fermi level rises through the gap, the defect's charge goes from 0 to −1. (0/−1) is shallow: no deeper state of its hole was found, and a hydrogen-like model with a calculated band mass of 0.85 free-electron masses binds it by roughly 0.12 eV. No positive state was found to be stable in the gap.", "Counting from the valence-band top, the study from r²SCAN's energies, in the same gap, has (0/−1) shallow, about 0.12 eV from the valence-band top by a hydrogen-like model.", "At a charge of −1, it has 4 Se at 2.49 to 2.52 Å, where Zn had 4 Se at 2.47 Å.", "In HSE06 some of the charge is in a band at a charge of 0, so that state is left out.", "These further numbers aren't settled. A state at a charge of 0 isn't counted, since some of the charge is in a band. If it is counted, then by HSE06's own states, at 0 and −1, (0/−1) lies 0.10 eV above the valence-band top. The energy of so spread a hole depends on the cell. At its one k-point, the perfect crystal's highest filled level lies 0.10 eV below the valence-band top, and the hole gains up to 0.08 eV by exchange with itself.", "The remaining notes are on the crystal's structure and ground state.", "Another structure of this formula, one from the Materials Project in space group I-4m2, lies 8 meV per atom below the crystal."], "on_the_method": {"known_error": "Only two deep acceptors' levels were checked, which were 0.06 and 0.13 eV deeper than measured."}}, "run_times": {"this_property": ["Our DFT code, r²SCAN single point (10 atoms, 49 k-points): 9 s on 4 vCPUs (AMD EPYC).", "Our DFT code, HSE06 single point (10 atoms, 100 k-points): 84 s on 16 vCPUs (AMD EPYC).", "Our DFT code, r²SCAN single point with band energies (10 atoms, 100 k-points, bands at 4 k-points): 11 s on 4 vCPUs (AMD EPYC).", "Our DFT code, r²SCAN DFPT Γ-point phonons, permittivity and Born charges with their ground state (10 atoms, 121 k-points, further k-points of its own for the field's response): 79 s on 16 vCPUs (AMD EPYC).", "pydefect, finite-size charge corrections, 12 runs: 2 to 6 s each on 4 vCPUs (AMD EPYC), summing to 32 s.", "Its runs, timed or not, include those on the perfect crystal, and the semilocal search for the defect's structures."]}}